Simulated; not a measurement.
{"property": "capture of carriers at a defect's level", "host": "wurtzite ZnO", "formula": "ZnO", "space_group": "P6_3mc", "defect": "Mg on a site of Zn next to a vacancy of Zn", "symbol": "Mg_Zn–v_Zn", "level": "(+1/0)", "series": ["Capture at the levels of Mg_Zn–v_Zn in wurtzite ZnO", "Capture at the (+1/0) level of Mg_Zn in wurtzite ZnO, alone and with a neighbouring defect", "Capture at the (+1/0) level of v_Zn in wurtzite ZnO, alone and with a neighbouring defect"], "method": "Every value is calculated by DFT, and not measured, in our plane-wave PAW DFT code. Each is under its method's name: the screened hybrid HSE06; DD-r²SCAN, which is r²SCAN with a share of 1/ε∞ = 0.229 of unscreened exact exchange; the middle-range hybrid HISS; or plain r²SCAN, whose gap is too narrow. The cell has 140 sites, on r²SCAN's lattice, with one mean-value k-point and smooth cutoffs centred on 510 eV (HSE06 and HISS) and 540 eV (DD-r²SCAN and r²SCAN). Each charge's start came from a search of many sites, shapes and spins in r²SCAN and HSE06, on an earlier build. HSE06 relaxed those starts. To find two states that a downhill path joins, one charge's structure is then given the other charge and relaxed. Each method relaxed both states at those spins, and followed each along the line through the minima, with closed shells kept unpolarised. Lower electronic states were searched for at both minima's structures, and not at the other points. The points take a looser SCF tolerance than the default, which moved a test's energy by under 0.2 meV. Where the carrier leaves its orbital on the defect, the difference of the two curves is extended as a straight line. Levels have Kumagai and Oba's correction (Phys. Rev. B 89, 195205), and count from that method's own band edges. The ions beyond the cell are added, as a second vibration that a point charge displaces, to the relaxation energies, Huang–Rhys factors, light, barriers and cross-sections. Cross-sections follow Alkauskas, Yan and Van de Walle (Phys. Rev. B 90, 075202), on each method's anharmonic curves. All take HSE06's electron–phonon coupling with the bands within 26 meV of the edge, uncorrected for the cell's charge, and a point charge's Sommerfeld factor at HSE06's harmonic mean mass. That analysis is by our own code. There is no spin–orbit coupling, dispersion term, vibrational entropy or narrowing of the gap by vibrations.", "lab_check": {"result": "This kind missed most of the marks that were set before it was compared with measurements. Only its levels passed. The figures are HSE06's, mostly for Si, Ge and GaN, and no gate oxide or silicon nitride was checked.", "levels": "Passed in HSE06 and DD-r²SCAN, and missed in the other two. 55 of 57 were found, and missed by 0.13 eV on average (10% of the gap), and by up to 0.67. DD-r²SCAN's missed by 0.13, HISS's by 0.18 and r²SCAN's by 0.28. Differences within a host missed by 0.14 eV, which is 90% of their mean size, though those over 0.2 eV had the right sign in 93% of pairs. The only three in oxides (Ga₂O₃ and ZnO) were all about 0.4 eV too shallow (34 to 71% of their depth). HSE06's gaps of GaN and AlN are 8% too narrow, and the other hybrids' 5 to 16% too wide. Oxides' gaps may be further off.", "relaxation_energies": "Missed. 20 were too large by 0.17 eV on average (53% of the measured mean), as an offset and not a factor, and the other hybrids' were larger still. In GaN about 0.07 eV of that comes from how the measured ones are defined. Changes within a host were good to 28%, and those over 0.1 eV had the right sign in 96% of pairs. Ten phonon energies were 37% too low, largely as they leave out the ions beyond the cell.", "light": "Missed. All 16 energies were too low, by 0.45 eV on average (17%; DD-r²SCAN's missed by 12% and HISS's by 11%) and by up to 1.3 in ZnO, though changes over 0.2 eV within a host all had the right sign. Ten widths in GaN were within 11% on average, but their order was unreliable.", "cross_sections": "Missed badly. 30 of 44 got a value. The 16 that release under three times their relaxation energy were off by a median factor of 10, and by up to 10⁵. The other 14 were off by a median factor of about 6,000, and by up to 10¹⁰ or more, nearly all too low, as were all 7 at attractive centres.", "barriers": "Missed. The cross-sections' own had a value for only 11, which missed by 0.02 eV on average, or as much as their size. Of the 16 classical barriers on the curves, 8 were under 0.1 eV, and the rest were 0.12 to 2.3 eV. So a high barrier or a small cross-section here doesn't show that the real capture is slow."}, "known_error": "A random sample, of 69 levels of 25 defects, was repeated in HSE06 in a cell about twice as large, at one k-point. In gaps over 2 eV the levels moved by 0.3% of the gap on average, the relaxation energies by 1.5% of their mean and the barriers by 5% of theirs. In narrower gaps those were 1.3%, 7% and 27%, the last mostly in a few cases. Cross-sections typically moved under twofold, but at worst by over 10⁵ (in Ge). By the later, fuller set of those repeats, about one in nine distances between the minima, and one in seven Huang–Rhys factors, moved by 10% or more. Searching 26 crossings in all coordinates changed their barriers by about 20% of their mean, and lowered 5 by over 0.1 eV. In a small cell, VASP's HSE06 repeated 172 sums of the two relaxation energies to 0.3% of their mean in the wider gaps, and to 0.5% in the narrower. In one more it ended in another electronic state, and was 55% higher. A barrier that rests on an extended curve is rough. Searching 61 defects again, with three times the random moves, found a lower state at 7 of their 183 stable charges (4%).", "definitions": "Q is the mass-weighted distance along the straight line from the higher charge's minimum (x = 0) to the lower's (x = 1). A charge's relaxation energy is its energy at the other's structure above its own minimum. Its phonon energy is from the cell's curvature along Q about that minimum, and its Huang–Rhys factor counts the phonons in its relaxation. A barrier on the curves is the least classical energy at which the two states meet, with the carrier at its band's edge. Tunnelling or a crossing off the line can make a real activation energy far lower, and a repulsive centre's field adds to it. Marcus's is (released − λ)²/4λ, for the mean relaxation energy λ, where the two are within twofold. A capture is inverted if it releases more than the final charge's relaxation energy. Light's energies are vertical ones, between the level and that band's edge. They're given where they lie in the gap and both charges keep the carrier on the defect, and don't show that it glows. A width is at half height, for a Gaussian. It takes one vibration along the line for all those in the cell, and so is narrower than they would give wherever soft and stiff ones both take part. A cross-section is for direct capture by many phonons alone, into one final structure, and is the coefficient over √(3kT/m), with the density-of-states mass. It leaves out capture through excited or hydrogen-like states, other vibrations, Auger capture and light, so a real one can be far larger. The carrier is taken to be in its band, though many oxides trap holes by themselves. A host's atom between the sites, with an empty site beside it, has sometimes just swung aside by about 1 Å, with its bonds whole. A small v is a vacancy.", "notes_with_values_in_HSE06_unless_they_name_another_method": ["Some of these results are doubtful; see the notes after them."], "band_gap_eV": {"HSE06": 2.54, "DD-r²SCAN": 3.35, "HISS": 3.46, "r²SCAN": 1.26}, "level_above_valence_band_eV": {"HSE06": 0.35, "DD-r²SCAN": 0.86, "HISS": 0.87, "r²SCAN": -0.19}, "distance_between_the_minima_u½Å": {"HSE06": 2.57, "DD-r²SCAN": 2.8, "HISS": 2.9, "r²SCAN": 0.56}, "longest_move_of_an_atom_Å": {"HSE06": 0.16, "DD-r²SCAN": 0.18, "HISS": 0.19, "r²SCAN": 0.03}, "part_of_each_relaxation_energy_from_ions_beyond_the_cell_eV": 0.21, "states": [{"charge": 1, "net_spin_μB": 3, "structure_in_HSE06": "One Mg lies on a 4-fold site of Zn, with 4 O at 1.91 to 1.98 Å. A 4-fold site of Zn is empty, 3.17 Å from the Mg.", "relaxation_energy_eV": {"HSE06": 0.53, "DD-r²SCAN": 0.74, "HISS": 0.93, "r²SCAN": 0.22}, "phonon_energy_meV": {"HSE06": 23, "DD-r²SCAN": 25, "HISS": 26, "r²SCAN": 20}, "Huang_Rhys_factor": {"HSE06": 17.0, "DD-r²SCAN": 24.0, "HISS": 30.0, "r²SCAN": 3.7}}, {"charge": 0, "net_spin_μB": 2, "structure_in_HSE06": "One Mg lies on a 4-fold site of Zn, with 4 O at 1.90 to 2.01 Å. A 4-fold site of Zn is empty, 3.13 Å from the Mg.", "relaxation_energy_eV": {"HSE06": 0.65, "DD-r²SCAN": 0.93, "HISS": 1.09, "r²SCAN": 0.23}, "phonon_energy_meV": {"HSE06": 29, "DD-r²SCAN": 30, "HISS": 31, "r²SCAN": 23}, "Huang_Rhys_factor": {"HSE06": 18.0, "DD-r²SCAN": 27.0, "HISS": 31.0, "r²SCAN": 3.8}}], "electron_capture": {"reaction": "Mg_Zn–v_Zn(+1) + e⁻ → Mg_Zn–v_Zn(0)", "centre": "attractive", "energy_released_eV": {"HSE06": 2.2, "DD-r²SCAN": 2.49, "HISS": 2.6, "r²SCAN": 1.45}, "barrier_rests_on_an_extended_curve_in": "DD-r²SCAN, HISS and r²SCAN", "barrier_on_the_curves_eV": {"HSE06": "not found, as the level stops moving"}, "Marcus's_barrier_eV": {"HSE06": 1.1, "DD-r²SCAN": 0.82, "HISS": 0.62, "r²SCAN": 1.66}, "emitted_light_eV": {"HSE06": 1.55, "DD-r²SCAN": 1.56, "HISS": 1.51, "r²SCAN": 1.22}, "its_width_at_0_K_eV": {"HSE06": 0.32, "DD-r²SCAN": 0.39, "HISS": 0.47, "r²SCAN": 0.29}, "absorbed_light_that_frees_the_carrier_eV": {"DD-r²SCAN": 3.23}, "doubts_on_the_cross_section": "An attractive centre often captures much faster through its hydrogen-like states.", "direct_multiphonon_cross_section_at_300_K_cm²": {"DD-r²SCAN": 1.9e-23, "HISS": 7.3e-21, "r²SCAN": "under 1e-24"}, "its_range_among_the_hybrids_in_decades": 2.6, "in_HSE06": {"coupling_eV_per_u½Å": 0.005, "coupling_taken_at": "Mg_Zn–v_Zn(0)", "Sommerfeld_factor_at_300_K": 8.9}}, "hole_capture": {"reaction": "Mg_Zn–v_Zn(0) + h⁺ → Mg_Zn–v_Zn(+1)", "centre": "neutral", "energy_released_eV": {"HSE06": 0.35, "DD-r²SCAN": 0.86, "HISS": 0.87, "r²SCAN": -0.19}, "barrier_rests_on_an_extended_curve_in": "DD-r²SCAN", "barrier_on_the_curves_eV": {"HSE06": 0.03, "DD-r²SCAN": 0.0, "HISS": 0.0}, "Marcus's_barrier_eV": {"HSE06": 0.03, "DD-r²SCAN": 0.0, "HISS": 0.01, "r²SCAN": 0.19}, "emitted_light_eV": {"DD-r²SCAN": 0.12}, "absorbed_light_that_frees_the_carrier_eV": {"HSE06": 0.99, "DD-r²SCAN": 1.79, "HISS": 1.95}, "direct_multiphonon_cross_section_at_300_K_cm²": {"HSE06": 4.2e-15, "DD-r²SCAN": 9.1e-15, "HISS": 8.8e-15, "r²SCAN": 3.9e-19}, "its_range_among_the_hybrids_in_decades": 0.3, "in_HSE06": {"coupling_eV_per_u½Å": 0.018, "coupling_taken_at": "Mg_Zn–v_Zn(+1)", "Sommerfeld_factor_at_300_K": 1.0, "coefficient_at_300_K_cm³_per_s": 3.8e-08, "cross_section_cm²": {"150 K": 5.9e-15, "450 K": 3.5e-15}, "its_activation_energy_near_300_K_eV": -0.01}}, "agreement_between_methods": {"the_level_lies": {"in the gap's lower half": "HSE06, DD-r²SCAN and HISS", "outside the gap": "r²SCAN"}, "the_lower_barrier_on_the_curves_is": {"the hole's": "DD-r²SCAN, HISS and r²SCAN"}, "the_electron's_capture_is": {"inverted": "HSE06, DD-r²SCAN, HISS and r²SCAN"}, "the_hole's_capture_is": {"not inverted": "HSE06, HISS and r²SCAN", "inverted": "DD-r²SCAN"}, "range_of_λ_among_the_hybrids_as_percent_of_its_mean": 52}, "atoms_in_HSE06": {"orbital_that_takes_the_carrier": "By Löwdin's projections at x = 0.5 and one k-point, which can make like atoms differ, it has 55% on O6 (mostly p) and 13% on O1 (mostly p), and 4% on the half of the atoms that is furthest from the defect.", "bonds_and_near_distances_that_change_most_Å_from_+1_to_0": ["O6–Zn3 2.020 → 1.897", "O6–O7 3.646 → 3.531", "O6–O5 3.642 → 3.528", "O6–Zn2 2.011 → 1.900", "Zn1–O6 2.011 → 1.901", "O1–O5 3.441 → 3.543", "O8–Zn3 1.942 → 1.996", "O10–Zn2 1.951 → 2.004", "O9–Zn1 1.951 → 2.004"], "shortest_distances_between_a_vacancy's_neighbours_Å": ["O–O 3.43 → 3.42 (3.21 in the perfect crystal)", "O–O 3.44 → 3.54 (3.21 in the perfect crystal)", "O–O 3.45 → 3.55 (3.21 in the perfect crystal)", "O–O 3.64 → 3.53 (3.24 in the perfect crystal)", "O–O 3.65 → 3.53 (3.24 in the perfect crystal)", "O–O 3.64 → 3.66 (3.24 in the perfect crystal)"], "columns": "atom | place at x = 0, in Å from the defect's middle | move to x = 1, in Å | moments at x = 0 and 1, in μB | Bader charges likewise", "nearest_atoms": ["Mg1 | 0.00 -0.92 1.29 | 0.00 0.01 -0.04 | 0.00 0.00 | 1.73 1.73", "O1 | 0.00 0.91 0.72 | 0.00 0.03 0.12 | 0.10 0.03 | -1.36 -1.39", "O4 | 0.00 -0.96 3.27 | 0.00 -0.02 -0.01 | 0.00 0.00 | -1.39 -1.39", "O5 | 1.82 1.97 -2.00 | 0.01 0.01 -0.01 | 0.81 0.81 | -0.79 -0.78", "O6 | 0.00 -1.18 -1.99 | 0.00 0.15 0.04 | 0.81 0.03 | -0.79 -1.28", "O7 | -1.82 1.97 -2.00 | -0.01 0.01 -0.01 | 0.82 0.82 | -0.78 -0.78", "Zn1 | 1.71 -1.92 -1.23 | -0.13 0.07 -0.06 | 0.02 0.00 | 1.32 1.30", "Zn2 | -1.71 -1.93 -1.23 | 0.13 0.07 -0.06 | 0.02 0.00 | 1.32 1.30", "O8 | 0.00 0.92 -4.54 | 0.00 -0.01 -0.01 | 0.01 0.01 | -1.29 -1.29", "Zn3 | 0.00 -0.95 -4.00 | 0.00 -0.01 0.15 | 0.02 0.00 | 1.32 1.30", "O9 | 1.62 -3.75 -1.92 | 0.01 -0.01 0.01 | 0.03 0.00 | -1.29 -1.31", "O10 | -1.62 -3.75 -1.92 | -0.01 -0.01 0.01 | 0.03 0.00 | -1.29 -1.31"]}, "curves_in_HSE06": {"columns": "x | Q in u½Å | the cell's energy in eV above its own minimum, of Mg_Zn–v_Zn(+1) | of Mg_Zn–v_Zn(0). Brackets mark a point that the curve leaves out, as one charge's electrons are changing their state there or before it, and a dash one that wasn't obtained.", "points": ["-2.47 | -6.33 | 2.584 | (3.443)", "-1.79 | -4.59 | 1.389 | (2.155)", "-1.17 | -2.99 | 0.598 | (1.279)", "-0.59 | -1.51 | 0.153 | 0.751", "0.00 | 0.00 | 0.000 | 0.436", "0.25 | 0.64 | 0.026 | 0.295", "0.50 | 1.28 | 0.097 | 0.147", "0.75 | 1.92 | 0.201 | 0.039", "1.00 | 2.57 | 0.326 | 0.000", "1.48 | 3.80 | (0.629) | 0.156", "1.94 | 4.97 | (1.108) | 0.612", "2.40 | 6.16 | – | 1.409", "2.88 | 7.39 | – | 2.607"]}, "host_crystal": {"primitive_cell_Å": ["3.2354 0.0000 0.0000", "-1.6177 2.8020 0.0000", "0.0000 0.0000 5.2115"], "supercell_matrix": [[2, 4, -1], [1, -3, -1], [-4, -3, -1]], "nearest_image_Å": 12.4, "means_over_directions_in_r²SCAN": {"optical_permittivity": 4.36, "static_permittivity": 9.08, "mean_longitudinal_optical_phonon_meV": 70}, "masses_of_one_band_and_valley_in_HSE06": {"electron": {"density_of_states": 0.25, "harmonic_mean": 0.25}, "hole": {"density_of_states": 1.7, "harmonic_mean": 0.7}}}, "notes_on_the_results": {"notes_with_values_in_HSE06_unless_they_name_another_method": ["In HSE06 the level stops moving along the line before it reaches the conduction band. An excited state, which an extended curve may follow, or other motions could still take it there, so this doesn't show that electrons are captured slowly.", "In HSE06 the carrier moves to other atoms on the way to the conduction band, and the curves follow it. Its first orbital might still reach the band.", "In DD-r²SCAN the carrier changes its orbital on the defect between the minima. The curves keep to one orbital, so barriers beyond that change are less sure.", "In r²SCAN the level lies outside the gap, so one of the two charges would give up its carrier to a band.", "In r²SCAN part of the carrier's orbital lies far from the defect's middle, so its values may depend on the cell's size."]}, "run_times": ["HSE06 relaxation and search for lower electronic states in our DFT code, 3 runs (139 atoms): 22 to 35 s each on one H100.", "HSE06 in our DFT code: both charges' relaxations, the points of both curves, and the searches for lower electronic states (139 atoms): 244 s on one H100.", "HSE06 relaxation of the perfect supercell, and band edges in the primitive cell, in our DFT code (140 atoms): 13 s on one H200.", "HSE06 electron–phonon couplings with the band edges in our DFT code (139 atoms): 147 s on one H100.", "DD-r²SCAN in our DFT code: both charges' relaxations, the points of both curves, and the searches for lower electronic states (139 atoms): 377 s on one H100.", "DD-r²SCAN relaxation of the perfect supercell, and band edges in the primitive cell, in our DFT code (140 atoms): 17 s on one H200.", "HISS in our DFT code: both charges' relaxations, the points of both curves, and the searches for lower electronic states (139 atoms): 275 s on one H100.", "HISS relaxation of the perfect supercell, and band edges in the primitive cell, in our DFT code (140 atoms): 26 s on one H200.", "r²SCAN in our DFT code: both charges' relaxations, the points of both curves, and the searches for lower electronic states (139 atoms): 1,028 s on 32 vCPUs (AMD EPYC 9755).", "r²SCAN relaxation of the perfect supercell, and band edges in the primitive cell, in our DFT code (140 atoms): 12 s on 32 vCPUs (AMD EPYC)."]}